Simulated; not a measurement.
{"formula": "RbBa2(N3)5", "space_group": "P2/c", "property": "dielectric response", "method": {"name": "r²SCAN perturbation theory, at 0 K", "program": "dft", "known_error": "In our tests against measurements, in r²SCAN, electronic permittivities of main-group and closed-shell compounds were typically 4% too high (65 crystals), and static ones under 20 were 4% off (85, mostly measured at room temperature)."}, "notes": ["The indices and the reflectance, at normal incidence, hold well below the gap and above the vibrations, and the polarisability is by Clausius and Mossotti's relation. A single permittivity is a mean over directions, and the single index and the reflectance follow from the mean electronic permittivity. The principal indices are listed lowest first, and the birefringence is their spread.", "Tensors have x along a and y in the plane of a and b, and a Born tensor is that of the atom at its site's listed position, with a row for each direction of the field. An element's sites are numbered in the structure's order.", "The listed frequencies are harmonic, at Γ and transverse, with each degenerate set given once. Stability away from Γ wasn't calculated.", "The remaining notes are on the crystal's structure and ground state.", "r²SCAN makes azides too stable beside N₂. So an azide can seem stable though the real one would release energy by giving off N₂.", "The gap in r²SCAN is typically 20 to 30% too narrow, by our tests."], "values": {"static_permittivity": 7.88, "electronic_permittivity": 2.95, "ionic_permittivity": 4.94, "refractive_index": 1.72, "principal_refractive_indices": [1.637, 1.754, 1.756], "birefringence": 0.119, "reflectance_below_the_gap": 0.07, "electronic_polarisability_Å3_per_formula_unit": 27.1, "static_permittivity_tensor": [[7.18, 0, -0.31], [0, 8.08, 0], [-0.31, 0, 8.39]], "electronic_permittivity_tensor": [[2.71, 0, -0.1], [0, 3.08, 0], [-0.1, 0, 3.05]], "born_charges_e": [{"site": "Rb", "mean": 1.21, "tensor": [[1.21, 0, -0.09], [0, 1.29, 0], [0.05, 0, 1.13]]}, {"site": "Ba", "mean": 2.91, "tensor": [[2.7, 0.03, -0.06], [-0.09, 3.01, -0.26], [-0.09, 0.17, 3.04]]}, {"site": "N1", "mean": 1.19, "tensor": [[3.89, 0.07, -0.04], [0.12, -0.21, 0.02], [-0.24, 0.02, -0.1]]}, {"site": "N2", "mean": 1.23, "tensor": [[-0.02, 0.49, 0.32], [0.45, 2.76, 1.92], [0.26, 1.45, 0.96]]}, {"site": "N3", "mean": 1.36, "tensor": [[-0.01, 0, 0], [0, 4.29, 0], [0.04, 0, -0.18]]}, {"site": "N4", "mean": -1.43, "tensor": [[-0.4, 0, -0.08], [0, -3.08, 0], [0.13, 0, -0.8]]}, {"site": "N5", "mean": -1.39, "tensor": [[-0.4, 0, -0.1], [0, -3.06, 0], [-0.06, 0, -0.7]]}, {"site": "N6", "mean": -1.35, "tensor": [[-0.82, 0.08, 0.37], [0.08, -0.7, -0.58], [0.32, -0.61, -2.54]]}, {"site": "N7", "mean": -1.27, "tensor": [[-2.56, -0.03, 0.06], [-0.1, -0.71, 0.01], [0.11, 0, -0.53]]}, {"site": "N8", "mean": 1.22, "tensor": [[-0.01, 0.23, -0.65], [0.19, 0.3, -1.11], [-0.57, -1.23, 3.37]]}, {"site": "N9", "mean": -1.25, "tensor": [[-0.63, -0.16, 0.38], [-0.06, -0.65, 0.54], [0.29, 0.57, -2.46]]}, {"site": "N10", "mean": -1.36, "tensor": [[-0.81, 0.23, -0.1], [0.23, -2.23, 0.78], [-0.14, 0.82, -1.04]]}], "infrared_active_frequencies_cm-1": [31, 46, 53, 71, 72, 85, 94, 95, 103, 104, 111, 114, 116, 121, 125, 127, 131, 137, 140, 152, 160, 163, 164, 169, 176, 178, 184, 194, 203, 206, 224, 230, 246, 635, 649, 650, 651, 652, 656, 658, 659, 662, 667, 670, 670, 674, 674, 1381, 1381, 1399, 2108, 2112, 2128, 2132, 2141, 2146, 2156], "permittivity_that_each_adds": [0.32, 0.01, 0.11, 0.02, 0.07, 0.12, 0.2, 0.15, 0.33, 0.11, 0.13, 0.76, 0.1, 0.16, 0.91, 0.07, 0.04, 0.34, 0.31, 0.08, 0.0, 0.08, 0.01, 0.12, 0.04, 0.08, 0.03, 0.08, 0.0, 0.01, 0.0, 0.02, 0.01, 0.0, 0.0, 0.0, 0.0, 0.0, 0.0, 0.0, 0.0, 0.0, 0.0, 0.0, 0.0, 0.0, 0.0, 0.0, 0.0, 0.0, 0.03, 0.01, 0.0, 0.03, 0.0, 0.01, 0.04], "other_optical_frequencies_cm-1": [49, 51, 55, 66, 73, 80, 85, 95, 96, 103, 109, 118, 121, 137, 141, 145, 157, 161, 166, 169, 172, 173, 184, 187, 194, 195, 197, 210, 214, 227, 232, 238, 635, 650, 650, 656, 662, 668, 1367, 1367, 1381, 1381, 1388, 1388, 1399, 2124, 2149, 2183], "highest_polar_longitudinal_frequency_cm-1": 2208}, "structure": {"cell": {"a": 8.705, "b": 5.642, "c": 14.606, "beta": 126.47}, "sites": [["Rb", "2e", 0, 0.0785, 0.25], ["Ba", "4g", 0.3126, 0.4974, 0.0502], ["N", "2a", 0, 0, 0], ["N", "2d", 0.5, 0, 0], ["N", "2f", 0.5, 0.0046, 0.25], ["N", "2f", 0.5, 0.2122, 0.25], ["N", "2f", 0.5, 0.7968, 0.25], ["N", "4g", 0.0889, 0.4937, 0.1365], ["N", "4g", 0.1336, 0.0037, 0.9985], ["N", "4g", 0.1626, 0.4398, 0.7305], ["N", "4g", 0.2353, 0.3751, 0.8239], ["N", "4g", 0.4277, 0.1733, 0.4468]], "relaxed_in": "r²SCAN", "starting_structure": "a measured one from the Crystallography Open Database"}, "ground_state": {"method": "r²SCAN", "program": "dft", "energy_above_hull_meV_per_atom": 49, "magnetic_order": "none"}, "notes_on_the_results": {"notes": ["Of the 4.94 that the ions add to the mean permittivity, 0.91 comes from the vibration at 125 cm⁻¹ (kinetic energy 76% N and 19% Ba) and 0.76 from that at 114 cm⁻¹ (80% N and 18% Ba). The lowest vibration that adds 0.1 or more is at 31 cm⁻¹ (43% N, 33% Rb and 23% Ba), and adds 0.32. The polar vibrations' mean frequency, weighted by what each adds and taken over inverse squares, is 85 cm⁻¹.", "The lowest optical vibration's kinetic energy is 43% N, 33% Rb and 23% Ba, and the highest one's 100% N.", "The structure's symmetry forbids piezoelectricity."]}, "run_times": {"this_property": ["r²SCAN DFPT Γ-point phonons, permittivity and Born charges with their ground state (36 atoms, 18 k-points, further k-points of its own for the field's response): 67 s on 16 vCPUs (AMD EPYC)."]}}